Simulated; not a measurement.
{"formula": "ZnSiN2", "space_group": "Pna2_1", "property": "piezoelectric response", "method": {"name": "r²SCAN, from the Berry phases and stresses of strained cells, the Born charges and the vibrations at Γ, at 0 K", "program": "dft", "known_error": "In our tests of r²SCAN on three crystals like wurtzite, d₃₃ was 2 to 20% from the measured one, and a soft crystal's coefficients, or those whose electrons' and atoms' parts largely cancel, can be much further off."}, "notes": ["The coefficients are the independent ones of one domain, in Voigt's notation, with x along a and y in the plane of a and b. e is for a held strain, and d for a free crystal.", "The remaining notes are on the crystal's structure and ground state.", "The gap in r²SCAN is typically 20 to 30% too narrow, by our tests."], "values": {"largest_longitudinal_e_C_per_m2": 0.73, "largest_longitudinal_d_pC_per_N": 2.2, "largest_shear_d_pC_per_N": 3.3, "size_of_hydrostatic_d_pC_per_N": 0.3, "largest_longitudinal_g_mV_m_per_N": 24.5, "largest_thickness_coupling_k2_percent": 1.3, "largest_shear_thickness_coupling_k2_percent": 1.9, "largest_clamped_film_e31f_C_per_m2": 0.61, "largest_harvesting_figure_GPa": 4.2, "e_C_per_m2": {"e15": -0.29, "e24": -0.29, "e31": -0.45, "e32": -0.42, "e33": 0.73}, "d_pC_per_N": {"d15": -2.9, "d24": -2.4, "d31": -1.2, "d32": -1.3, "d33": 2.2}, "elastic_constants_GPa": {"C11": 394, "C12": 146, "C13": 95.4, "C22": 374, "C23": 115, "C33": 453, "C44": 120, "C55": 102, "C66": 134}}, "structure": {"cell": {"a": 5.235, "b": 6.254, "c": 5.022}, "sites": [["Zn", "4a", 0.0837, 0.1245, 0], ["Si", "4a", 0.0727, 0.6251, 0.0009], ["N", "4a", 0.0555, 0.5988, 0.3468], ["N", "4a", 0.1077, 0.1519, 0.4055]], "relaxed_in": "r²SCAN", "starting_structure": "a calculated one from the Materials Project"}, "ground_state": {"method": "r²SCAN", "program": "dft", "energy_above_hull_meV_per_atom": 0, "magnetic_order": "none"}, "notes_on_the_results": {"notes": ["The longitudinal e is largest in size along c, at +0.73 C/m². Of that, −0.78 comes from the electrons with the atoms held, and +1.51 from the atoms' shifts.", "A plate's most nearly longitudinal thickness vibration has a coupling k² of up to 1.3%, with the plate's normal along c. Along it, the static permittivity with the cell held is 9.8, and the stiffness against stretching is 453 GPa. A shear thickness vibration's k² is up to 1.9%, with the normal along (x, y, z) = (0.00, 0.55, 0.83).", "In a film that its substrate holds in the plane, the transverse coefficient e₃₁,f, which is the charge on its faces for a stretch in the plane, is up to 0.61 C/m² in size, with the film's normal along c. The harvesting figure e₃₁,f²/ε is up to 4.2 GPa, with the normal along c, where the film's relative permittivity is 10.0.", "In size, the largest longitudinal d is 2.2 pC/N, along c. The largest voltage coefficient g of a plate with electrodes on its faces, which is d over the free crystal's permittivity, both along its normal, is 24.5 mV m/N, along c. The largest shear coefficient of any cut is 3.3 pC/N in size, with the field along (x, y, z) = (0.51, 0.00, 0.86), and the shear in a plane that contains the field. The hydrostatic coefficient, which is the polarisation that an equal pressure on all sides gives, is 0.3 pC/N in size. For a field along the polar axis, in whichever sense gives the larger result, the least of the three principal strain coefficients is −1.3 pC/N."]}, "run_times": {"this_property": ["r²SCAN DFPT Γ-point phonons, permittivity and Born charges with their ground state (16 atoms, 72 k-points, 288-point k-mesh for the field's response in a reduced basis): 5.5 min on 16 vCPUs (AMD EPYC).", "r²SCAN single point with Berry-phase polarisation, 7 runs (16 atoms, 100 k-points): 37 to 54 s each on 4 vCPUs (Intel Xeon), summing to 5.3 min.", "Together these used 1.8 vCPU-hours."]}}